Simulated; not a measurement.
{"formula": "NbMoIr2", "space_group": "P4/mmm", "property": "Mössbauer parameters", "of": {"nucleus": "193Ir"}, "method": {"name": "r²SCAN", "program": "dft", "known_error": "These runs use's own PAW data, which differ from the ground state's."}, "notes": ["Spin–orbit coupling is left out, which can move the gradients at and beside Ir. In our tests it moved some heavy elements' by next to nothing, and Bi's in Bi₂Se₃ by over half."], "structure": {"cell": {"a": 3.956, "c": 3.902}, "sites": [["Nb", "1a", 0, 0, 0], ["Mo", "1c", 0.5, 0.5, 0], ["Ir", "2e", 0, 0.5, 0.5]], "relaxed_in": "r²SCAN", "starting_structure": "a calculated one from the Alexandria database"}, "values": {"sites": {"Ir": {"isomer_shift_mm_per_s": 1.06, "quadrupole_splitting_mm_per_s": 0.54, "Vzz_1e21_V_per_m2": 3.27, "asymmetry": 0.64, "Vzz_axis": "along c"}}}, "ground_state": {"method": "r²SCAN", "program": "dft", "energy_above_hull_meV_per_atom": 28, "magnetic_order": "none"}, "notes_on_the_results": {"notes": ["The parameters are for atoms at rest. Velocities are for the γ ray of 73 keV. The splitting has the sign of eQVzz, for the ground level's tabulated quadrupole moment Q of +751 mb (Stone, IAEA, INDC(NDS)-0833, 2021).", "By Löwdin's projections in the DFT code, Ir's d orbitals hold 7.88 electrons, and dxy + dx²−y² − (dxz + dyz)/2 − dz² is +0.01, with z along the axis of Vzz. These counts move charge from anions to cations, so they compare only between sites with like neighbours, and to about 0.03 electron. A positive imbalance makes Vzz more positive, but uneven p orbitals, which aren't counted, often outweigh it.", "The isomer shift is against Ir metal, from the density at the nucleus by a straight line that is fitted to the measured shifts of 7 sites. So few sites make the known error itself unsure, and five of them are complex ions, which we calculated in salts of our own choice."]}, "run_times": {"this_property": ["r²SCAN single point with electric field gradients (4 atoms, 15,680 k-points): 57 s on 4 vCPUs (Intel Xeon).", "r²SCAN single point with electric field gradients on a coarser k-mesh as a check (4 atoms, 6,300 k-points): 53 s on 4 vCPUs (Intel Xeon).", "r²SCAN single point (4 atoms, 3,528 k-points): 21 s on 4 vCPUs (AMD EPYC).", "Together these used 8.7 vCPU-minutes."]}}